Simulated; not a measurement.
{"formula": "LiAg4Cl7", "space_group": "Cm", "property": "relaxed structure and formation energy", "method": {"name": "r²SCAN", "program": "dft", "known_error": "On oxides and halides in our tests, it missed measured formation enthalpies by 0.07 eV per atom and volumes by 1% on average. Its competing phases and elements may have used any of our builds. Put on one zero, their energies agreed within 0.13 meV per atom in nine of ten, but about one magnetic run in fifty ended in another state."}, "notes": ["The hull is built from a list of measured and predicted phases of these elements, in the same method. Most of those were relaxed by a learned potential and then loosely by DFT, which in a few left the potential's cell as it was.", "In our tests the cohesive energies of 22 transition metals missed by 0.4 eV per atom on average, and a compound carries its elements' errors in proportion.", "The states at the Fermi level are averaged over about 0.1 eV.", "A label such as Ag1 counts that element's sites, in the structure's order.", "The formation energy is relative to bcc Li, fcc Ag and Cl₂ molecules.", "Our list of phases has no other structure of this formula, so none was compared.", "Without a U, r²SCAN can turn an insulating oxide or halide with moments into a metal.", "r²SCAN can give a metal moments that are too large, or that the real one lacks, and can choose the wrong order."], "caution": "Some of these results are doubtful; see the notes after them.", "values": {"formation_energy_eV_per_atom": -0.802, "energy_above_hull_meV_per_atom": 47, "cohesive_energy_eV_per_atom": 2.65, "band_gap_eV": 0.0, "states_at_fermi_level_per_eV_per_atom": 0.57, "unenhanced_sommerfeld_coefficient_mJ_per_K2_per_mol_of_atoms": 1.34, "density_g_per_cm3": 4.22, "volume_Å3_per_atom": 22.52, "magnetic_order": "ferromagnetic", "kind_of_order_is_decided_in_this_method": false, "net_moment_μB_per_formula_unit": 1.05, "dimensions_of_bonding": 3, "is_polar": true, "nearest_neighbours_Å": {"Li–Cl": 2.43, "Ag–Cl": 2.51}, "neighbours": {"Li": "5 Cl (1 at 2.43, 2 at 2.51 and 2 at 2.60 Å) [LiCl₅ square pyramid]", "Ag1 and Ag2": "6 Cl at 2.51 to 3.07 Å [AgCl₆ octahedron, uneven bonds, angles 83 to 97°]", "Ag3": "5 Cl (2 at 2.52, 2 at 2.59 and 1 at 2.88 Å) [AgCl₅ square pyramid]", "Ag4": "5 Cl (2 at 2.51, 2 at 2.60 and 1 at 3.01 Å) [AgCl₅ square pyramid; 2 more Cl at 3.56 Å]", "Cl1": "4 Ag (2 at 2.52, 1 at 2.78 and 1 at 3.07 Å)", "Cl2 and Cl4": "3 Ag (2 at 2.51 and 1 at 2.85 to 2.88 Å, the nearest two 93 to 94° apart)", "Cl3 and Cl5": "2 Li at 2.51 to 2.60 Å and 3 Ag (2 at 2.60 to 2.64 and 1 at 3.01 to 3.06 Å)", "Cl6": "4 Ag at 2.59 Å", "Cl7": "1 Li at 2.43 Å and 2 Ag at 2.54 Å"}, "shortest_distances_of_other_pairs_Å": {"Li–Ag": 3.6, "Li–Li": 3.66, "Ag–Ag": 3.66}, "lowest_mixture_of_other_formulas": [{"formula": "Ag3Cl5", "space_group": "C2/m", "share_of_atoms": 0.444, "formation_energy_eV_per_atom": -0.584, "structure_is_by_analogy": true}, {"formula": "Ag3Cl4", "space_group": "P-1", "share_of_atoms": 0.389, "formation_energy_eV_per_atom": -0.626, "structure_is_by_analogy": true}, {"formula": "LiCl", "space_group": "Fm-3m", "share_of_atoms": 0.167, "formation_energy_eV_per_atom": -2.071, "structure_is_from": "the Materials Project"}], "energy_above_that_mixture_meV_per_atom": 47}, "structure": {"cell": {"a": 12.241, "b": 3.658, "c": 12.491, "beta": 104.93}, "sites": [["Li", "2a", 0, 0, 0], ["Ag", "2a", 0.1307, 0, 0.4423], ["Ag", "2a", 0.2306, 0, 0.8701], ["Ag", "2a", 0.4287, 0, 0.5984], ["Ag", "2a", 0.7982, 0, 0.1738], ["Cl", "2a", 0.0707, 0, 0.6666], ["Cl", "2a", 0.1862, 0, 0.2339], ["Cl", "2a", 0.4064, 0, 0.0945], ["Cl", "2a", 0.4866, 0, 0.3887], ["Cl", "2a", 0.6223, 0, 0.9558], ["Cl", "2a", 0.7799, 0, 0.5213], ["Cl", "2a", 0.8558, 0, 0.8246]], "relaxed_in": "r²SCAN", "before_relaxation": {"source": "a calculated one from the Alexandria database", "space_group": "Cm", "cell": {"a": 12.579, "b": 3.686, "c": 13.094, "beta": 103.14}, "sites": [["Li", "2a", 0, 0, 0], ["Ag", "2a", 0.169, 0, 0.4605], ["Ag", "2a", 0.2317, 0, 0.8864], ["Ag", "2a", 0.4584, 0, 0.6087], ["Ag", "2a", 0.8174, 0, 0.1835], ["Cl", "2a", 0.0875, 0, 0.6884], ["Cl", "2a", 0.2228, 0, 0.2583], ["Cl", "2a", 0.4246, 0, 0.11], ["Cl", "2a", 0.5302, 0, 0.4151], ["Cl", "2a", 0.6293, 0, 0.9766], ["Cl", "2a", 0.8132, 0, 0.5375], ["Cl", "2a", 0.8575, 0, 0.8449]]}}, "notes_on_the_results": {"notes": ["DFT reaches this structure both by itself and after a learned potential has taken the relaxation's first steps. No distortion of lower symmetry was looked for, except any that an order of spins or orbitals brings, so the crystal may be unstable against one.", "The crystal's relaxation moved far from the starting structure.", "Through its 5 Cl, Li shares edges with 2 Li and 4 Ag, and corners with 6 Ag. Through its 5 to 6 Cl, each Ag shares edges with 0 to 3 Li and 4 to 5 Ag, and corners with 0 to 4 Li and 2 to 5 Ag (Ag–Cl–Ag 123 to 179°).", "The magnetic order is undecided, since the lowest states are too close to rank with confidence."]}, "run_times": {"relaxation_and_ground_state": ["The learned potential PET-MAD, first guess at the structure, which DFT may not use (12 atoms): 15 s on 4 vCPUs (AMD EPYC).", "r²SCAN single point, 9 runs (12 atoms): from 30 s (80 k-points, light settings) to 71 s (80 k-points, spin-polarised, light settings) on 4 vCPUs (Intel Xeon), summing to 8.9 min.", "r²SCAN single point, 18 runs (spin-polarised): from 8 s (12 atoms, 96 k-points, light settings) to 18 min (48 atoms, 96 k-points) on 16 vCPUs, summing to 30 min.", "r²SCAN relaxation, 4 runs (12 atoms, spin-polarised): from 26 s (54 k-points, 5 steps) to 89 s (144 k-points, 12 steps) on 16 vCPUs (Intel Xeon), summing to 4.5 min.", "r²SCAN single point with band energies (12 atoms, 384 k-points, bands at 262 k-points, spin-polarised): 3.4 min on 16 vCPUs (Intel Xeon).", "Together these used 11 vCPU-hours."]}}